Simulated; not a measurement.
{"formula": "Rb2Cu2TiS4", "space_group": "P4_2/mcm", "property": "relaxed structure and ground state", "method": {"name": "BLYP", "program": "dft", "in_general": "The crystal is relaxed with density functional theory in a plane-wave PAW code, using BLYP, a GGA functional, with spin. DFT starts from a learned potential's guess (PET-MAD or PET-OMat) where that lies near the starting structure, and from the starting structure too where the guess goes far. A few collinear magnetic orders are tried wherever a moment survives, and the relaxation keeps the starting symmetry unless such an order lowers it. All this is at 0 K, for perfectly ordered crystals, without zero-point energy, spin–orbit coupling, a Hubbard U or long-range dispersion forces."}, "values": {"volume_Å3_per_atom": 25.49, "density_g_per_cm3": 3.43, "formation_energy_eV_per_atom": -1.139, "band_gap_eV": 1.67, "least_direct_gap_eV": 1.84, "magnetic_order": "none"}, "structure": {"cell": {"a": 5.778, "c": 13.745}, "sites": [["Rb", "4i", 0.2601, 0.2601, 0], ["Cu", "4e", 0, 0.5, 0.25], ["Ti", "2b", 0, 0, 0.25], ["S", "8o", 0.2333, 0.2333, 0.3445]], "relaxed_in": "BLYP", "starting_structure": "a measured one from the Crystallography Open Database", "before_relaxation": {"space_group": "P4_2/mcm", "cell": {"a": 5.605, "c": 13.154}, "sites": [["Rb", "4i", 0.2631, 0.2631, 0], ["Cu", "4e", 0, 0.5, 0.25], ["Ti", "2b", 0, 0, 0.25], ["S", "8o", 0.2368, 0.2368, 0.348]]}}, "measured": ["Measured at 153 K: a = 5.605 Å and c = 13.154 Å (Huang and Ibers, Inorganic Chemistry, 2001; COD 4319681). The relaxed volume is 11.0% larger. In the measured cell, the relaxed fractional coordinates put every atom within 0.06 Å of its measured place."], "notes_on_the_results": {"notes": ["Relaxed Rb₂Cu₂TiS₄: space group P4_2/mcm, 18 atoms in the primitive cell, 25.49 Å³ per atom, 3.43 g/cm³", "Neighbours: Rb has 8 S (4 at 3.57 and 4 at 3.63 Å) [RbS₈ cube]. Cu has 4 S at 2.42 Å and 2 Ti at 2.89 Å [CuS₄ tetrahedron, angles 101 to 115°]. Ti has 4 S at 2.31 Å and 4 Cu at 2.89 Å [TiS₄ tetrahedron]. S has 1 Ti at 2.31 Å, 2 Cu at 2.42 Å and 4 Rb (2 at 3.57 and 2 at 3.63 Å). The shortest Rb–Rb distance is 3.92 Å and Rb–Cu 4.00 Å.", "Formation energy: −1.139 eV per atom, from bcc Rb (space group Im-3m), fcc Cu (space group Fm-3m), hcp Ti (space group P6_3/mmc) and orthorhombic S₈ (space group Fddd).", "Magnetism: no moments survive from a start with parallel spins.", "Band gap (BLYP): 1.67 eV, indirect, from M to Γ. The least direct gap is 1.84 eV, at X."]}, "run_times": {"this_calculation": ["BLYP single point, 2 runs (18 atoms): 13 s (32 k-points, spin-polarised) and 15 s (100 k-points) on 4 vCPUs (AMD EPYC).", "BLYP relaxation (18 atoms, 32 k-points, 5 steps): 12 s on 4 vCPUs (AMD EPYC).", "BLYP single point with band energies (18 atoms, 18 k-points, bands at 55 k-points): 6 s on 16 vCPUs (AMD EPYC).", "BLYP single point with band energies (18 atoms, 18 k-points, bands at 42 k-points): 18 s on 4 vCPUs (AMD EPYC).", "Together these used 5.5 vCPU-minutes."]}}